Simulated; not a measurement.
{"formula": "LaFe4Al8", "space_group": "I4/mmm", "property": "magnetic moments under pressure", "method": {"name": "r²SCAN, from cells of slightly less and more volume with the shape and atoms relaxed, at 0 K", "program": "dft", "known_error": "In our tests of r²SCAN on three strongly magnetic metals, the net moment's fall with pressure was within 12% of the measured one in two of them, but three times too small in YFe₂, and in 29 crystals whose d ln m/d ln V was 1 or more, another meta-GGA found no magnetic order in half, and typically differed by a factor of two in the rest."}, "notes": ["The remaining notes are on the crystal's structure and ground state.", "r²SCAN can give a metal moments that are too large, or that the real one lacks, and can choose the wrong order."], "values": {"log_moment_slope_with_log_volume": 1.39, "hydrostatic_bulk_modulus_GPa": 106}, "structure": {"cell": {"a": 8.901, "c": 5.015}, "sites": [["La", "2a", 0, 0, 0], ["Fe", "8f", 0.25, 0.25, 0.25], ["Al", "8i", 0.3468, 0, 0], ["Al", "8j", 0.2712, 0.5, 0]], "relaxed_in": "r²SCAN", "starting_structure": "a calculated one from the Materials Project"}, "ground_state": {"method": "r²SCAN", "program": "dft", "energy_above_hull_meV_per_atom": 0, "magnetic_order": "antiferromagnetic"}, "notes_on_the_results": {"notes": ["With 2% less and more volume (steps of 0.02 in ln V), and the shape and atoms relaxed, in the same magnetic order, the pressure changes by +2.21 and −2.04 GPa, which is a bulk modulus of 106 GPa. Each 1% of volume changes a by 0.33% and c by 0.33%.", "The integral of the spin density's size, which is 0.80 μB per atom, changes by −2.85% when squeezed and by +2.70% when stretched, so d ln m/d ln V is 1.39."]}, "run_times": {"this_property": ["r²SCAN relaxation in a fixed cell, 6 runs (26 atoms, 224 k-points, spin-polarised): from 29 s (2 steps) to 58 s (4 steps) on 16 vCPUs (AMD EPYC), summing to 4.4 min."]}}